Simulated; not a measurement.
{"property": "capture of carriers at a defect's level", "host": "4H-SiC", "formula": "SiC", "space_group": "P6_3mc", "defect": "O on a site of C next to a vacancy of C", "symbol": "O_C–v_C", "level": "(+3/+2)", "lies_on": "the hexagonal site of C and the quasi-cubic site of C", "series": ["Capture at the levels of O_C–v_C in 4H-SiC", "Capture at the (+3/+2) level of O_C in 4H-SiC, alone and with a neighbouring defect", "Capture at the (+3/+2) level of v_C in 4H-SiC, alone and with a neighbouring defect"], "method": "Every value is calculated by DFT, and not measured, in our plane-wave PAW DFT code. Each is under its method's name: the screened hybrid HSE06; DD-r²SCAN, which is r²SCAN with a share of 1/ε∞ = 0.151 of unscreened exact exchange; the middle-range hybrid HISS; or plain r²SCAN, whose gap is too narrow. The cell has 160 sites, on r²SCAN's lattice, with a shifted 2×2×2 k-mesh and smooth cutoffs centred on 510 eV (HSE06 and HISS) and 540 eV (DD-r²SCAN and r²SCAN). Each charge's start came from a search of many sites, shapes and spins in r²SCAN and HSE06, on an earlier build. HSE06 relaxed those starts. To find two states that a downhill path joins, one charge's structure is then given the other charge and relaxed. Each method relaxed both states at those spins, and followed each along the line through the minima, with closed shells kept unpolarised. Lower electronic states were searched for at both minima's structures, and not at the other points. The points take a looser SCF tolerance than the default, which moved a test's energy by under 0.2 meV. Where the carrier leaves its orbital on the defect, the difference of the two curves is extended as a straight line. Levels have Kumagai and Oba's correction (Phys. Rev. B 89, 195205), and count from that method's own band edges. The ions beyond the cell are added, as a second vibration that a point charge displaces, to the relaxation energies, Huang–Rhys factors, light, barriers and cross-sections. Cross-sections follow Alkauskas, Yan and Van de Walle (Phys. Rev. B 90, 075202), on each method's anharmonic curves. All take HSE06's electron–phonon coupling with the bands within 26 meV of the edge, uncorrected for the cell's charge, and a point charge's Sommerfeld factor at HSE06's harmonic mean mass. That analysis is by our own code. There is no spin–orbit coupling, dispersion term, vibrational entropy or narrowing of the gap by vibrations.", "lab_check": {"result": "This kind missed most of the marks that were set before it was compared with measurements. Only its levels passed. The figures are HSE06's, mostly for Si, Ge and GaN, and no gate oxide or silicon nitride was checked.", "levels": "Passed in HSE06 and DD-r²SCAN, and missed in the other two. 55 of 57 were found, and missed by 0.13 eV on average (10% of the gap), and by up to 0.67. DD-r²SCAN's missed by 0.13, HISS's by 0.18 and r²SCAN's by 0.28. Differences within a host missed by 0.14 eV, which is 90% of their mean size, though those over 0.2 eV had the right sign in 93% of pairs. The only three in oxides (Ga₂O₃ and ZnO) were all about 0.4 eV too shallow (34 to 71% of their depth). HSE06's gaps of GaN and AlN are 8% too narrow, and the other hybrids' 5 to 16% too wide. Oxides' gaps may be further off.", "relaxation_energies": "Missed. 20 were too large by 0.17 eV on average (53% of the measured mean), as an offset and not a factor, and the other hybrids' were larger still. In GaN about 0.07 eV of that comes from how the measured ones are defined. Changes within a host were good to 28%, and those over 0.1 eV had the right sign in 96% of pairs. Ten phonon energies were 37% too low, largely as they leave out the ions beyond the cell.", "light": "Missed. All 16 energies were too low, by 0.45 eV on average (17%; DD-r²SCAN's missed by 12% and HISS's by 11%) and by up to 1.3 in ZnO, though changes over 0.2 eV within a host all had the right sign. Ten widths in GaN were within 11% on average, but their order was unreliable.", "cross_sections": "Missed badly. 30 of 44 got a value. The 16 that release under three times their relaxation energy were off by a median factor of 10, and by up to 10⁵. The other 14 were off by a median factor of about 6,000, and by up to 10¹⁰ or more, nearly all too low, as were all 7 at attractive centres.", "barriers": "Missed. The cross-sections' own had a value for only 11, which missed by 0.02 eV on average, or as much as their size. Of the 16 classical barriers on the curves, 8 were under 0.1 eV, and the rest were 0.12 to 2.3 eV. So a high barrier or a small cross-section here doesn't show that the real capture is slow."}, "known_error": "A random sample, of 69 levels of 25 defects, was repeated in HSE06 in a cell about twice as large, at one k-point. In gaps over 2 eV the levels moved by 0.3% of the gap on average, the relaxation energies by 1.5% of their mean and the barriers by 5% of theirs. In narrower gaps those were 1.3%, 7% and 27%, the last mostly in a few cases. Cross-sections typically moved under twofold, but at worst by over 10⁵ (in Ge). By the later, fuller set of those repeats, about one in nine distances between the minima, and one in seven Huang–Rhys factors, moved by 10% or more. Searching 26 crossings in all coordinates changed their barriers by about 20% of their mean, and lowered 5 by over 0.1 eV. In a small cell, VASP's HSE06 repeated 172 sums of the two relaxation energies to 0.3% of their mean in the wider gaps, and to 0.5% in the narrower. In one more it ended in another electronic state, and was 55% higher. A barrier that rests on an extended curve is rough. Searching 61 defects again, with three times the random moves, found a lower state at 7 of their 183 stable charges (4%).", "definitions": "Q is the mass-weighted distance along the straight line from the higher charge's minimum (x = 0) to the lower's (x = 1). A charge's relaxation energy is its energy at the other's structure above its own minimum. Its phonon energy is from the cell's curvature along Q about that minimum, and its Huang–Rhys factor counts the phonons in its relaxation. A barrier on the curves is the least classical energy at which the two states meet, with the carrier at its band's edge. Tunnelling or a crossing off the line can make a real activation energy far lower, and a repulsive centre's field adds to it. Marcus's is (released − λ)²/4λ, for the mean relaxation energy λ, where the two are within twofold. A capture is inverted if it releases more than the final charge's relaxation energy. Light's energies are vertical ones, between the level and that band's edge. They're given where they lie in the gap and both charges keep the carrier on the defect, and don't show that it glows. A width is at half height, for a Gaussian. It takes one vibration along the line for all those in the cell, and so is narrower than they would give wherever soft and stiff ones both take part. A cross-section is for direct capture by many phonons alone, into one final structure, and is the coefficient over √(3kT/m), with the density-of-states mass. It leaves out capture through excited or hydrogen-like states, other vibrations, Auger capture and light, so a real one can be far larger. The carrier is taken to be in its band, though many oxides trap holes by themselves. A host's atom between the sites, with an empty site beside it, has sometimes just swung aside by about 1 Å, with its bonds whole. A small v is a vacancy.", "notes_with_values_in_HSE06_unless_they_name_another_method": ["Some of these results are doubtful; see the notes after them."], "band_gap_eV": {"HSE06": 3.14, "DD-r²SCAN": 3.5, "HISS": 3.68, "r²SCAN": 2.61}, "level_above_valence_band_eV": {"HSE06": 0.27, "DD-r²SCAN": 0.44, "HISS": 0.56, "r²SCAN": -0.06}, "distance_between_the_minima_u½Å": {"HSE06": 1.36, "DD-r²SCAN": 1.37, "HISS": 1.41, "r²SCAN": 1.33}, "longest_move_of_an_atom_Å": {"HSE06": 0.15, "DD-r²SCAN": 0.15, "HISS": 0.15, "r²SCAN": 0.15}, "part_of_each_relaxation_energy_from_ions_beyond_the_cell_eV": 0.09, "states": [{"charge": 3, "net_spin_μB": 1, "structure_in_HSE06": "One O lies on a 4-fold site of C, with 3 Si at 1.83 to 1.88 Å. A 4-fold site of C is empty, 3.30 Å from the O. Of the host's other atoms, these have drawn together: Si–Si from 3.08 to 2.57 Å.", "relaxation_energy_eV": {"HSE06": 0.54, "DD-r²SCAN": 0.55, "HISS": 0.6, "r²SCAN": 0.49}, "phonon_energy_meV": {"HSE06": 43, "DD-r²SCAN": 44, "HISS": 45, "r²SCAN": 43}, "Huang_Rhys_factor": {"HSE06": 11.0, "DD-r²SCAN": 11.0, "HISS": 12.0, "r²SCAN": 10.0}}, {"charge": 2, "net_spin_μB": 0, "structure_in_HSE06": "One O lies 0.31 Å from a 4-fold site of C, with 3 Si at 1.83 to 1.86 Å. A 4-fold site of C is empty, 3.33 Å from the O. Of the host's other atoms, these have drawn together: Si–Si from 3.08 to 2.37 Å.", "relaxation_energy_eV": {"HSE06": 0.58, "DD-r²SCAN": 0.6, "HISS": 0.64, "r²SCAN": 0.55}, "phonon_energy_meV": {"HSE06": 50, "DD-r²SCAN": 50, "HISS": 51, "r²SCAN": 49}, "Huang_Rhys_factor": {"HSE06": 11.0, "DD-r²SCAN": 11.0, "HISS": 12.0, "r²SCAN": 10.0}}], "electron_capture": {"reaction": "O_C–v_C(+3) + e⁻ → O_C–v_C(+2)", "centre": "attractive", "energy_released_eV": {"HSE06": 2.87, "DD-r²SCAN": 3.07, "HISS": 3.12, "r²SCAN": 2.66}, "barrier_rests_on_an_extended_curve_in": "HSE06, DD-r²SCAN, HISS and r²SCAN", "barrier_on_the_curves_eV": {"DD-r²SCAN": "over 2.5", "HISS": "over 2.5"}, "Marcus's_barrier_eV": {"HSE06": 2.42, "DD-r²SCAN": "over 2.5", "HISS": "over 2.5", "r²SCAN": 2.22}, "emitted_light_eV": {"HSE06": 2.3, "DD-r²SCAN": 2.47, "HISS": 2.48, "r²SCAN": 2.12}, "its_width_at_0_K_eV": {"HSE06": 0.42, "DD-r²SCAN": 0.43, "HISS": 0.44, "r²SCAN": 0.42}, "doubts_on_the_cross_section": "In HSE06 the capture releases over three times its relaxation energy, where one vibration gives far too little, and other routes usually take over. An attractive centre often captures much faster through its hydrogen-like states.", "direct_multiphonon_cross_section_at_300_K_cm²": {"HSE06": "under 1e-24", "DD-r²SCAN": "under 1e-24", "HISS": "under 1e-24", "r²SCAN": "under 1e-24"}, "in_HSE06": {"coupling_eV_per_u½Å": 0.012, "coupling_taken_at": "O_C–v_C(+2)", "Sommerfeld_factor_at_300_K": 28.0}}, "hole_capture": {"reaction": "O_C–v_C(+2) + h⁺ → O_C–v_C(+3)", "centre": "repulsive", "energy_released_eV": {"HSE06": 0.27, "DD-r²SCAN": 0.44, "HISS": 0.56, "r²SCAN": -0.06}, "barrier_on_the_curves_eV": {"HSE06": 0.04, "DD-r²SCAN": 0.01, "HISS": 0.0}, "Marcus's_barrier_eV": {"HSE06": 0.04, "DD-r²SCAN": 0.01, "HISS": 0.0, "r²SCAN": 0.16}, "absorbed_light_that_frees_the_carrier_eV": {"HSE06": 0.84, "DD-r²SCAN": 1.03, "HISS": 1.2, "r²SCAN": 0.49}, "doubts_on_the_cross_section": "A point charge overstates the repulsion of so heavy or weakly screened a carrier.", "direct_multiphonon_cross_section_at_300_K_cm²": {"HSE06": 1.8e-20, "DD-r²SCAN": 5.6e-20, "HISS": 7e-20, "r²SCAN": 7.1e-23}, "its_range_among_the_hybrids_in_decades": 0.6, "in_HSE06": {"coupling_eV_per_u½Å": 0.023, "coupling_taken_at": "O_C–v_C(+3)", "Sommerfeld_factor_at_300_K": 2.2e-05, "coefficient_at_300_K_cm³_per_s": 1.6e-13, "cross_section_cm²": {"150 K": 6.4e-22, "450 K": 8.6e-20}, "its_activation_energy_near_300_K_eV": 0.11}}, "agreement_between_methods": {"the_level_lies": {"in the gap's lower half": "HSE06, DD-r²SCAN and HISS", "outside the gap": "r²SCAN"}, "the_lower_barrier_on_the_curves_is": {"the hole's": "HSE06, DD-r²SCAN, HISS and r²SCAN"}, "the_electron's_capture_is": {"inverted": "HSE06, DD-r²SCAN, HISS and r²SCAN"}, "the_hole's_capture_is": {"not inverted": "HSE06, DD-r²SCAN, HISS and r²SCAN"}, "range_of_λ_among_the_hybrids_as_percent_of_its_mean": 11}, "atoms_in_HSE06": {"orbital_that_takes_the_carrier": "By Löwdin's projections at x = 0.5 and one k-point, which can make like atoms differ, it has 29% on Si1 (mostly p), 15% on Si7 (mostly p), 7% on Si6 (mostly p), 6% on Si5 (mostly p), 6% on C5 (mostly p) and 5% on C4 (mostly p), and 5% on the half of the atoms that is furthest from the defect.", "bonds_and_near_distances_that_change_most_Å_from_+3_to_+2": ["Si7–Si1 2.575 → 2.368", "Si5–Si6 3.359 → 3.185", "Si1–Si6 3.035 → 2.878", "Si5–Si1 3.033 → 2.877", "Si7–C3 1.874 → 1.923", "Si1–C1 1.881 → 1.928", "Si1–C2 1.881 → 1.928", "C5–Si9 1.893 → 1.858", "C4–Si8 1.893 → 1.857"], "shortest_distances_between_a_vacancy's_neighbours_Å": ["Si–Si 2.57 → 2.37 (3.08 in the perfect crystal)", "Si–Si 3.03 → 2.88 (3.08 in the perfect crystal)", "Si–Si 3.03 → 2.88 (3.08 in the perfect crystal)", "Si–Si 3.36 → 3.18 (3.08 in the perfect crystal)", "Si–Si 3.42 → 3.37 (3.08 in the perfect crystal)", "Si–Si 3.42 → 3.37 (3.08 in the perfect crystal)"], "columns": "atom | place at x = 0, in Å from the defect's middle | move to x = 1, in Å | moments at x = 0 and 1, in μB | Bader charges likewise", "nearest_atoms": ["O1 | -0.76 -0.44 1.40 | 0.00 0.00 0.04 | 0.03 0.00 | -1.70 -1.71", "Si1 | -0.54 -0.31 -1.30 | 0.10 0.06 -0.09 | 0.29 0.00 | 1.42 1.19", "Si2 | 0.78 0.45 1.82 | 0.00 0.00 0.02 | 0.02 0.00 | 2.94 2.94", "Si3 | -2.35 0.47 1.81 | 0.01 0.00 0.00 | 0.00 0.00 | 2.92 2.92", "Si4 | -0.77 -2.27 1.81 | 0.00 0.01 0.00 | 0.00 0.00 | 2.92 2.92", "Si5 | 0.74 2.37 -0.68 | 0.01 -0.10 0.02 | 0.05 0.00 | 2.51 2.38", "Si6 | 2.42 -0.54 -0.68 | -0.08 0.05 0.02 | 0.05 0.00 | 2.51 2.37", "Si7 | 0.67 0.39 -3.46 | -0.07 -0.04 0.04 | 0.15 0.00 | 2.35 2.22", "C1 | -2.25 0.47 -1.43 | 0.03 0.01 -0.01 | 0.01 0.00 | -2.79 -2.77", "C2 | -0.72 -2.18 -1.43 | 0.02 0.02 -0.01 | 0.01 0.00 | -2.79 -2.77", "C3 | 2.26 1.30 -3.88 | -0.03 -0.02 0.01 | 0.00 0.00 | -2.81 -2.80", "C4 | 0.76 -1.38 -3.97 | 0.00 -0.02 -0.05 | 0.05 0.00 | -2.84 -2.87", "C5 | -0.82 1.35 -3.97 | -0.02 0.01 -0.05 | 0.05 0.00 | -2.84 -2.87", "Si8 | 0.76 -1.36 -5.87 | 0.00 -0.01 -0.02 | 0.02 0.00 | 2.86 2.88", "Si9 | -0.79 1.34 -5.87 | -0.01 0.01 -0.02 | 0.02 0.00 | 2.87 2.88"]}, "curves_in_HSE06": {"columns": "x | Q in u½Å | the cell's energy in eV above its own minimum, of O_C–v_C(+3) | of O_C–v_C(+2). Brackets mark a point that the curve leaves out, as one charge's electrons are changing their state there or before it, and a dash one that wasn't obtained.", "points": ["-2.90 | -3.95 | 2.598 | –", "-1.97 | -2.69 | 1.346 | (3.270)", "-1.23 | -1.68 | 0.575 | 2.072", "-0.57 | -0.78 | 0.131 | 1.118", "0.00 | 0.00 | 0.000 | 0.486", "0.25 | 0.34 | 0.027 | 0.282", "0.50 | 0.68 | 0.109 | 0.129", "0.75 | 1.02 | 0.248 | 0.033", "1.00 | 1.36 | 0.448 | 0.000", "1.52 | 2.07 | 1.048 | 0.155", "2.00 | 2.74 | (1.738) | 0.622", "2.48 | 3.38 | – | 1.422", "2.95 | 4.03 | – | 2.625"]}, "host_crystal": {"primitive_cell_Å": ["3.0779 0.0000 0.0000", "-1.5390 2.6655 0.0000", "0.0000 0.0000 10.0772"], "supercell_matrix": [[0, 4, 0], [2, -1, -1], [-5, -2, 0]], "nearest_image_Å": 12.3, "means_over_directions_in_r²SCAN": {"optical_permittivity": 6.64, "static_permittivity": 10.0, "mean_longitudinal_optical_phonon_meV": 121}, "masses_of_one_band_and_valley_in_HSE06": {"electron": {"density_of_states": 0.35, "harmonic_mean": 0.34}, "hole": {"density_of_states": 1.6, "harmonic_mean": 0.68}}}, "notes_on_the_results": {"notes_with_values_in_HSE06_unless_they_name_another_method": ["O_C–v_C(+3) is never the lowest charge (a negative U), by at least 0.01 eV: +4 and +2 are equal at 0.29 eV from the valence band's edge.", "In the search for starts this pair at +3 lay above its separated parts at every Fermi level, so there it isn't bound, and would last only while they can't move.", "In r²SCAN the level lies outside the gap, so one of the two charges would give up its carrier to a band."]}, "run_times": ["HSE06 relaxation and search for lower electronic states in our DFT code, 3 runs (159 atoms): 24 to 31 s each on one H100.", "HSE06 in our DFT code: both charges' relaxations, the points of both curves, and the searches for lower electronic states (159 atoms): 189 s on one H100.", "HSE06 relaxation of the perfect supercell, and band edges in the primitive cell, in our DFT code (160 atoms): 17 s on one H200.", "HSE06 electron–phonon couplings with the band edges in our DFT code (159 atoms): 146 s on one H100.", "DD-r²SCAN in our DFT code: both charges' relaxations, the points of both curves, and the searches for lower electronic states (159 atoms): 275 s on one H100.", "DD-r²SCAN relaxation of the perfect supercell, and band edges in the primitive cell, in our DFT code (160 atoms): 22 s on one H200.", "HISS in our DFT code: both charges' relaxations, the points of both curves, and the searches for lower electronic states (159 atoms): 270 s on one H100.", "HISS relaxation of the perfect supercell, and band edges in the primitive cell, in our DFT code (160 atoms): 24 s on one H200.", "r²SCAN in our DFT code: both charges' relaxations, the points of both curves, and the searches for lower electronic states (159 atoms): 1,646 s on 32 vCPUs (AMD EPYC 9755).", "r²SCAN relaxation of the perfect supercell, and band edges in the primitive cell, in our DFT code (160 atoms): 27 s on 32 vCPUs (AMD EPYC)."]}